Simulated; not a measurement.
{"formula": "CaMg3GeN4", "space_group": "Cm", "property": "point defect", "of": {"defect": "C on N's site", "site": ["N", "2a", 0.1395, 0, 0.5378]}, "method": {"name": "DD-RSH-CAM supercell at one k-point, with the atoms held where r²SCAN left them after a search in PBEsol, and corrected for its size", "program": "VASP 6.6.1, with our DFT code for the band gap and the permittivities, and pydefect 0.10.1 for the correction", "known_error": "Four deep acceptors' levels were 0.4 to 1.2 eV deeper than measured."}, "notes": ["Only the nearest neighbours are listed, so longer bonds may be left out.", "The remaining notes are on the crystal's structure and ground state.", "The gap in r²SCAN is typically 20 to 30% too narrow, by our tests."], "caution": "Some of these results are doubtful; see the notes after them.", "structure": {"cell": {"a": 11.378, "b": 3.296, "c": 8.249, "beta": 131.99}, "sites": [["Ca", "2a", 0, 0, 0], ["Mg", "2a", 0.1413, 0, 0.7886], ["Mg", "2a", 0.3381, 0, 0.5367], ["Mg", "2a", 0.7895, 0, 0.152], ["Ge", "2a", 0.5856, 0, 0.3785], ["N", "2a", 0.1395, 0, 0.5378], ["N", "2a", 0.3815, 0, 0.1127], ["N", "2a", 0.5566, 0, 0.8377], ["N", "2a", 0.7257, 0, 0.333]], "relaxed_in": "r²SCAN", "starting_structure": "a calculated one, made by putting other elements into a structure from the Materials Project or the Crystallography Open Database and relaxing it with the learned potential PET-OMat"}, "values": {"host_band_gap_eV": 2.9, "stable_charges": [0, -1], "transition_levels": [{"charges": "0/-1", "above_valence_band_eV": 1.45, "below_conduction_band_eV": 1.45}]}, "ground_state": {"method": "r²SCAN", "program": "our DFT code", "energy_above_hull_meV_per_atom": 47, "magnetic_order": "none"}, "notes_on_the_results": {"notes": ["Charges from +1 to −1 were calculated, in a supercell of 72 atoms whose images lie 10.6 Å apart. There, at one mean-value k-point, away from Γ, VASP relaxed ten defect structures with PBEsol, and then, with r²SCAN, the best at each charge that the defect held. A relaxation stops, often at its first step in the second functional, once it is predicted to gain under 4 meV more in the first or 8 meV in the second, and that gain is counted. One that runs out of steps may have up to 50 meV left. The size correction (after Kumagai and Oba) uses a static permittivity of 10.5 to 15.8 by axis. Of three sites it is on the one that is lowest at a charge of −1, by 0.87 and 1.08 eV in PBEsol. Its other charges were started only there, and on another site its levels may differ. Of the four sites that N has, only three were calculated.", "VASP then ran DD-RSH-CAM on three of the defect's structures and on the perfect cell, with the atoms held. Those are the states that were stable in r²SCAN or might become so, and the hybrid hasn't tested any other charge. The valence-band top is the perfect cell's highest level, moved by r²SCAN's step from its k-point to the true top, and the gap of 2.9 eV is DD-RSH-CAM's by our DFT code. DD-RSH-CAM's share of exact exchange falls from 100% at short range to 20% at long range, which is the inverse of the crystal's electronic permittivity, and is half way between at 0.4 Å.", "As the Fermi level rises through the gap, the defect's charge goes from 0 to −1. (0/−1) lies 1.45 eV above the valence-band top and 1.45 eV below the conduction-band bottom. No positive state was found to be stable in the gap (though the crossing (+1/0) lies only 0.41 eV inside the valence band).", "Counting from the valence-band top, the study from r²SCAN's energies, in HSE06's gap of 2.3 eV, has (+1/0) at 0.01 eV; (0/−1) at 1.05 eV. That puts (+1/0) 2.31 eV and (0/−1) 1.27 eV below HSE06's conduction-band bottom.", "At a charge of −1, it has 2 Ge at 1.94 Å and 2 Mg at 2.08 to 2.29 Å, where N had 2 Ge at 1.93 Å and 2 Mg at 2.06 to 2.27 Å. At a charge of 0, with one unpaired electron and 57% of the atoms' spin on one C, it has 2 Ge at 1.98 Å and 2 Mg at 2.12 to 2.43 Å, where N had 2 Ge at 1.93 Å and 2 Mg at 2.06 to 2.27 Å.", "At a charge of +1, DD-RSH-CAM leaves a force of 1.4 eV/Å, net of any in the perfect cell, on an atom of a localised state that misses being stable by 0.41 eV, so that state might gain up to some tenths of an eV by relaxing.", "The remaining notes are on the crystal's structure and ground state.", "The crystal lies 47 meV per atom above another structure of this formula, one built by analogy with a form of CaMg₃SiN₄, in space group I4_1/a."]}, "run_times": {"this_property": ["Our DFT code, r²SCAN DFPT permittivity and Born charges with their ground state (9 atoms, 144 k-points, further k-points of its own for the field's response): 71 s on 16 vCPUs (Intel Xeon).", "Our DFT code, RPA@r²SCAN dielectric matrix at one q-point with its ground state (9 atoms, 3 k-points, 1,032 empty bands, 150 eV screening cutoff): 12 s on 16 vCPUs (Intel Xeon).", "Our DFT code, DD-RSH-CAM single point (9 atoms, 81 k-points): 19 s on 16 vCPUs (AMD EPYC).", "Our DFT code, DD-RSH-CAM's screened stand-in single point with band energies (9 atoms, 81 k-points, bands at 2 k-points): 63 s on 16 vCPUs (Intel Xeon).", "Our DFT code, r²SCAN single point (9 atoms, 81 k-points): 13 s on 4 vCPUs (Intel Xeon).", "Our DFT code, HSE06 single point with band energies (9 atoms, 81 k-points, bands at 2 k-points): 62 s on 16 vCPUs (Intel Xeon).", "Our DFT code, r²SCAN single point with band energies (9 atoms, 192 k-points, bands at 4 k-points): 18 s on 4 vCPUs (Intel Xeon).", "Our DFT code, r²SCAN DFPT Γ-point phonons, permittivity and Born charges with their ground state (9 atoms, 144 k-points, further k-points of its own for the field's response): 4.3 min on 4 vCPUs (Intel Xeon Platinum 8259CL).", "pydefect, finite-size charge corrections, 12 runs: 2 to 3 s each on 4 vCPUs, summing to 27 s.", "Its runs, timed or not, include those on the perfect crystal, and the semilocal search for the defect's structures."]}}